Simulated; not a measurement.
{"material": "amorphous Al₀.₈Dy₀.₂O₁.₅ on Ge", "family": "amorphous insulators on silicon, germanium and other cubic channels", "design": {"channel": "Ge", "host": "Al", "guest": "Dy", "share": 0.2, "nitrogen": 0}, "what": "one periodic stack of amorphous Al₀.₈Dy₀.₂O₁.₅ and Ge(001), with two interfaces", "formula": "Al45Dy11Ge88O100", "method": "A stack is periodic, with two abrupt interfaces on Ge(001), and has no native oxide, interlayer, hydrogen or fixed charge. The insulator has just enough extra anions to take the electrons of the faces' cut bonds. The insulator was melted and quenched between the faces by the learned potential PET-MAD, with every mass set to 25 u, under restraints that keep the channel whole, its back bonds free of anions, the anions apart and the film unpolarised. Then r²SCAN relaxed it for up to about eight steps at one k-point, with the channel's inner planes held, and lined up the two sides by the potentials at their atoms. The insulator's edges are medians over 6 cells of the glass alone, which PET-MAD quenched and r²SCAN relaxed. They are from PBE0 with 1/ε∞ of exact exchange, in one snapshot of PET-MAD's zero-point and 300 K vibrations. The channel's edges are HSE06's at r²SCAN's lattice, with the valence edge raised as spin–orbit coupling raises r²SCAN's. The code is our DFT code, but for the channel's lattice and spin–orbit shift and the glass's ε∞, which are VASP's.", "check_against_measurements": {"summary": "This method failed its check, against internal photoemission from one group on 12 channels and photoemission from seven groups on silicon. Between channels, a change in the insulator's conduction edge over the channel's valence edge was 0.68 eV off (root mean square), where 0.5 was allowed and predicting no change gives 0.70. A change of insulator was 0.69 eV off for electrons, against 0.64, and 0.87 for holes, against 0.92. Without silica, both were about twice as far off as predicting no change. Against internal photoemission, the conduction edges of insulators other than silica lay 0.5 eV too low on silicon, on average, and 0.5 eV too high on germanium. Barriers for holes were 0.7 eV too high on average, and Al₂O₃'s and HfO₂'s on silicon 0.9 to 2.3 eV too high. Nine of the alloy channels weren't compared, SiGe among them. The channel's gap, which the barrier for electrons subtracts, is unchecked, as are the density, the permittivity and the bonds.", "properties": {}}, "known_limit": "Where our DFT code holds a lanthanide's 4f shell in the core, it uses pslibrary's PAW files with an added f projector. That projector was set by agreement with VASP, so a repeat in VASP isn't wholly independent.", "caveats": ["The potential feels no long-range field, and it sets where the ions near the interface end up, and so the interface's dipole. Melting eight pairs again in r²SCAN moved their mean barriers by up to 0.7 eV, and the standard errors leave that out.", "A stack has a gap if r²SCAN gives it over 0.3 eV at its one k-point. The others are averaged in, and the mean is unsound if they are the majority.", "The learned potential treated Dy as Y. DFT has Dy with its 4f shell in the core, so the edges leave out any 4f levels.", "By our own rule, a cell is partly crystallised if its cations' strongest Bragg peak is over half a perfect crystal's. Glassy ones have 0.15 to 0.4 of it, and some lie between.", "The hybrid's gaps of these glasses can miss those of real films by about 2 eV either way. Silica's is 9.9 eV against a measured 8.9 (Afanas'ev and Stesmans, 2000)."], "against_photoemission": "This very pair wasn't compared. In the check's Al₂O₃ on Ge, the insulator's conduction edge over the channel's valence edge is 0.58 eV above one group's measured value, and the barrier for holes is 0.48 eV above what follows from that group's gap of the insulator. This design may miss by another amount.", "this_stack": {"electron_barrier_ev": 2.519, "hole_barrier_ev": 3.682, "r2scan_gap_at_one_k_point_ev": 0.51}, "mean_of_all_stacks": {"electron_barrier_ev": 2.745, "hole_barrier_ev": 3.46, "percent_with_a_gap": 80.0}, "partly_crystallised": false, "strongest_bragg_peak_of_the_cations": 0.3, "mean_atom_of_the_channel_faces": {"bonds_to_insulator_anions": 2.062, "bonds_to_insulator_cations": 0.062, "bonds_along_the_face": 0.0, "share_with_under_four_bonds": 0.062}, "largest_force_left_ev_angstrom": 0.056, "quench_ps": 14.4, "structure_from_learned_potential": {"lattice_angstrom": [[11.361, 0.0, 0.0], [0.0, 11.361, 0.0], [0.0, 0.0, 31.914]], "sites_fractional": [["Ge", 0.017, 0.033, 0.4415], ["Ge", 0.2279, 0.2453, 0.4282], ["Ge", 0.9715, 0.4783, 0.4398], ["Ge", 0.2477, 0.7637, 0.4482], ["Ge", 0.4632, 0.9818, 0.4451], ["Ge", 0.7585, 0.2756, 0.4498], ["Ge", 0.5146, 0.5087, 0.4563], ["Ge", 0.7291, 0.7349, 0.4559], ["Ge", 0.1071, 0.3805, 0.3914], ["Ge", 0.3718, 0.1198, 0.3955], ["Ge", 0.1162, 0.8752, 0.4006], ["Ge", 0.3675, 0.6161, 0.4079], ["Ge", 0.6193, 0.3795, 0.4036], ["Ge", 0.8596, 0.1293, 0.4022], ["Ge", 0.619, 0.8721, 0.4056], ["Ge", 0.858, 0.6287, 0.4023], ["Ge", 0.9883, 0.2422, 0.3539], ["Ge", 0.2449, 0.9937, 0.3546], ["Ge", 0.9932, 0.7456, 0.3579], ["Ge", 0.2502, 0.5023, 0.3565], ["Ge", 0.5016, 0.2504, 0.3571], ["Ge", 0.7424, 0.9953, 0.3587], ["Ge", 0.4946, 0.7448, 0.3599], ["Ge", 0.745, 0.4986, 0.3566], ["Ge", 0.125, 0.125, 0.3115], ["Ge", 0.375, 0.375, 0.3115], ["Ge", 0.125, 0.625, 0.3115], ["Ge", 0.375, 0.875, 0.3115], ["Ge", 0.625, 0.125, 0.3115], ["Ge", 0.875, 0.375, 0.3115], ["Ge", 0.625, 0.625, 0.3115], ["Ge", 0.875, 0.875, 0.3115], ["Ge", 0.0, 0.0, 0.267], ["Ge", 0.25, 0.25, 0.267], ["Ge", 0.0, 0.5, 0.267], ["Ge", 0.25, 0.75, 0.267], ["Ge", 0.5, 0.0, 0.267], ["Ge", 0.75, 0.25, 0.267], ["Ge", 0.5, 0.5, 0.267], ["Ge", 0.75, 0.75, 0.267], ["Ge", 0.125, 0.375, 0.2225], ["Ge", 0.375, 0.125, 0.2225], ["Ge", 0.125, 0.875, 0.2225], ["Ge", 0.375, 0.625, 0.2225], ["Ge", 0.625, 0.375, 0.2225], ["Ge", 0.875, 0.125, 0.2225], ["Ge", 0.625, 0.875, 0.2225], ["Ge", 0.875, 0.625, 0.2225], ["Ge", 0.0, 0.25, 0.178], ["Ge", 0.25, 0.0, 0.178], ["Ge", 0.0, 0.75, 0.178], ["Ge", 0.25, 0.5, 0.178], ["Ge", 0.5, 0.25, 0.178], ["Ge", 0.75, 0.0, 0.178], ["Ge", 0.5, 0.75, 0.178], ["Ge", 0.75, 0.5, 0.178], ["Ge", 0.125, 0.125, 0.1335], ["Ge", 0.375, 0.375, 0.1335], ["Ge", 0.125, 0.625, 0.1335], ["Ge", 0.375, 0.875, 0.1335], ["Ge", 0.625, 0.125, 0.1335], ["Ge", 0.875, 0.375, 0.1335], ["Ge", 0.625, 0.625, 0.1335], ["Ge", 0.875, 0.875, 0.1335], ["Ge", 0.0095, 0.0001, 0.0861], ["Ge", 0.2543, 0.2448, 0.0857], ["Ge", 0.0193, 0.4869, 0.0911], ["Ge", 0.259, 0.7494, 0.0865], ["Ge", 0.5072, 0.9969, 0.0871], ["Ge", 0.7619, 0.2391, 0.0901], ["Ge", 0.5064, 0.4975, 0.0894], ["Ge", 0.7562, 0.7465, 0.0901], ["Ge", 0.149, 0.3832, 0.0389], ["Ge", 0.3869, 0.1241, 0.0407], ["Ge", 0.1481, 0.8849, 0.0405], ["Ge", 0.4021, 0.6334, 0.043], ["Ge", 0.6373, 0.3684, 0.0506], ["Ge", 0.9066, 0.1475, 0.0416], ["Ge", 0.6478, 0.8779, 0.0436], ["Ge", 0.8995, 0.6243, 0.055], ["Ge", 0.9889, 0.3198, 0.9875], ["Ge", 0.3039, 0.9793, 0.9905], ["Ge", 0.0257, 0.7359, 0.0087], ["Ge", 0.3089, 0.4956, 0.9961], ["Ge", 0.5246, 0.2514, 0.0008], ["Ge", 0.7642, 0.0248, 0.0038], ["Ge", 0.521, 0.7691, 0.9951], ["Ge", 0.7762, 0.4948, 0.0163], ["O", 0.1178, 0.6355, 0.9835], ["Dy", 0.9326, 0.0528, 0.9051], ["O", 0.1812, 0.5031, 0.8711], ["Al", 0.9419, 0.9975, 0.8012], ["Dy", 0.2574, 0.8755, 0.7434], ["O", 0.67, 0.9646, 0.6733], ["O", 0.876, 0.372, 0.4665], ["Al", 0.4058, 0.0082, 0.8998], ["Al", 0.3395, 0.8457, 0.6151], ["O", 0.0181, 0.0994, 0.5769], ["O", 0.2106, 0.3023, 0.7354], ["Al", 0.6409, 0.2966, 0.7613], ["Al", 0.9383, 0.7414, 0.9206], ["O", 0.6958, 0.278, 0.8152], ["Al", 0.604, 0.7073, 0.642], ["O", 0.3941, 0.2371, 0.5457], ["O", 0.0514, 0.5309, 0.4814], ["O", 0.8656, 0.5891, 0.7442], ["O", 0.4866, 0.8019, 0.6294], ["O", 0.8311, 0.0106, 0.6074], ["O", 0.0833, 0.6736, 0.6552], ["O", 0.3442, 0.4958, 0.7321], ["Al", 0.6673, 0.2116, 0.5476], ["Al", 0.8135, 0.9018, 0.6614], ["O", 0.742, 0.3701, 0.7291], ["O", 0.1604, 0.3257, 0.5513], ["O", 0.6891, 0.8191, 0.8567], ["Al", 0.8905, 0.1604, 0.6017], ["Dy", 0.9108, 0.6597, 0.6182], ["Al", 0.9724, 0.9547, 0.5925], ["O", 0.1845, 0.6765, 0.7351], ["Dy", 0.7404, 0.3944, 0.8707], ["O", 0.5448, 0.2496, 0.9424], ["O", 0.6172, 0.7252, 0.7855], ["O", 0.5764, 0.9226, 0.757], ["Al", 0.4973, 0.3978, 0.9296], ["O", 0.0216, 0.6717, 0.5616], ["O", 0.0787, 0.4185, 0.9482], ["O", 0.42, 0.6395, 0.8369], ["Dy", 0.1444, 0.477, 0.746], ["O", 0.2016, 0.7482, 0.4992], ["O", 0.0537, 0.8858, 0.8045], ["O", 0.3612, 0.0952, 0.857], ["O", 0.4303, 0.4194, 0.883], ["O", 0.8556, 0.4026, 0.9797], ["Al", 0.6731, 0.8885, 0.8018], ["O", 0.9362, 0.2689, 0.6377], ["O", 0.2018, 0.305, 0.6458], ["Al", 0.4426, 0.4929, 0.6368], ["O", 0.8631, 0.0403, 0.692], ["Al", 0.3232, 0.6344, 0.7113], ["O", 0.9205, 0.6573, 0.8298], ["O", 0.3707, 0.858, 0.4512], ["O", 0.1398, 0.504, 0.6005], ["Al", 0.0018, 0.039, 0.7129], ["Al", 0.4123, 0.4079, 0.7704], ["O", 0.4917, 0.454, 0.5068], ["Al", 0.3557, 0.789, 0.8414], ["Dy", 0.7654, 0.3898, 0.6221], ["O", 0.3698, 0.439, 0.5901], ["Al", 0.5457, 0.2449, 0.6337], ["O", 0.656, 0.1488, 0.7423], ["O", 0.8739, 0.0832, 0.8398], ["O", 0.0663, 0.8949, 0.7163], ["Dy", 0.9546, 0.7559, 0.7639], ["Al", 0.8619, 0.4517, 0.7169], ["O", 0.4672, 0.3557, 0.6611], ["O", 0.547, 0.4699, 0.7837], ["O", 0.2133, 0.7763, 0.859], ["O", 0.0333, 0.6308, 0.9034], ["O", 0.5868, 0.7494, 0.9395], ["O", 0.4398, 0.862, 0.8798], ["Al", 0.0996, 0.8746, 0.8576], ["Dy", 0.4685, 0.0658, 0.7857], ["O", 0.2464, 0.8635, 0.6606], ["O", 0.7814, 0.017, 0.9472], ["Al", 0.679, 0.6189, 0.9386], ["O", 0.5757, 0.0966, 0.5637], ["O", 0.4719, 0.0389, 0.4943], ["Al", 0.2118, 0.1376, 0.8574], ["O", 0.3626, 0.8869, 0.7986], ["Dy", 0.3395, 0.2237, 0.6913], ["Al", 0.4157, 0.0734, 0.5438], ["Al", 0.0351, 0.3335, 0.906], ["O", 0.087, 0.9, 0.5601], ["O", 0.4294, 0.3953, 0.9809], ["O", 0.9669, 0.8627, 0.8881], ["Al", 0.727, 0.1406, 0.8392], ["Al", 0.1409, 0.5599, 0.9348], ["Al", 0.0208, 0.5464, 0.8535], ["O", 0.6327, 0.4774, 0.9232], ["O", 0.2404, 0.0903, 0.5264], ["O", 0.8556, 0.7877, 0.701], ["Al", 0.2239, 0.377, 0.5981], ["O", 0.8009, 0.2454, 0.5707], ["O", 0.818, 0.5383, 0.6691], ["O", 0.9775, 0.2225, 0.9399], ["Al", 0.714, 0.1035, 0.695], ["O", 0.6953, 0.6084, 0.9917], ["Al", 0.7773, 0.6568, 0.7042], ["Al", 0.0603, 0.2828, 0.6711], ["Al", 0.4643, 0.3747, 0.5517], ["Al", 0.5646, 0.5981, 0.8122], ["O", 0.6873, 0.2089, 0.6521], ["Al", 0.7818, 0.6877, 0.8537], ["O", 0.004, 0.3967, 0.7057], ["O", 0.6869, 0.5686, 0.8445], ["O", 0.4078, 0.866, 0.9784], ["O", 0.1128, 0.0273, 0.8711], ["O", 0.5607, 0.009, 0.9151], ["O", 0.5874, 0.3236, 0.5831], ["Al", 0.1741, 0.3602, 0.8315], ["O", 0.1209, 0.148, 0.45], ["O", 0.251, 0.7353, 0.5887], ["Dy", 0.0198, 0.4795, 0.5445], ["O", 0.1525, 0.2724, 0.8788], ["O", 0.9356, 0.417, 0.875], ["O", 0.2988, 0.0343, 0.9387], ["O", 0.6226, 0.6198, 0.4639], ["O", 0.629, 0.0292, 0.8256], ["Al", 0.2014, 0.6247, 0.6245], ["O", 0.6807, 0.2318, 0.4939], ["O", 0.6441, 0.1272, 0.9918], ["O", 0.9756, 0.8681, 0.6371], ["O", 0.9362, 0.8017, 0.9702], ["O", 0.0651, 0.4541, 0.8068], ["Al", 0.1622, 0.1656, 0.7561], ["O", 0.7315, 0.1933, 0.8922], ["O", 0.1862, 0.2097, 0.8086], ["O", 0.5767, 0.5613, 0.6274], ["O", 0.3052, 0.4255, 0.8107], ["O", 0.4697, 0.2676, 0.757], ["Dy", 0.5679, 0.9811, 0.617], ["Al", 0.3369, 0.513, 0.8578], ["O", 0.3276, 0.5909, 0.6565], ["Al", 0.2555, 0.2435, 0.5201], ["O", 0.7435, 0.7734, 0.6275], ["O", 0.8011, 0.6702, 0.9091], ["O", 0.8271, 0.8951, 0.7862], ["O", 0.2835, 0.3122, 0.4728], ["O", 0.4586, 0.1244, 0.6471], ["Al", 0.0983, 0.8226, 0.668], ["Al", 0.5865, 0.8591, 0.8978], ["O", 0.6284, 0.6979, 0.6987], ["O", 0.9947, 0.0057, 0.4943], ["O", 0.4075, 0.7554, 0.7243], ["O", 0.8641, 0.5016, 0.5834], ["Al", 0.1413, 0.7589, 0.5481], ["O", 0.0168, 0.0902, 0.765], ["O", 0.0995, 0.1448, 0.6944], ["Al", 0.5531, 0.7808, 0.7382], ["Al", 0.0992, 0.0376, 0.5332], ["Al", 0.6516, 0.1253, 0.9343], ["O", 0.2906, 0.0728, 0.7429], ["O", 0.2935, 0.5464, 0.9442], ["O", 0.386, 0.9638, 0.583]]}, "structure_after_r2scan": {"lattice_angstrom": [[11.361, 0.0, 0.0], [0.0, 11.361, 0.0], [0.0, 0.0, 31.914]], "sites_fractional": [["Ge", 0.0154, 0.0355, 0.442], ["Ge", 0.225, 0.2461, 0.4296], ["Ge", 0.9656, 0.4789, 0.4414], ["Ge", 0.2418, 0.7665, 0.4488], ["Ge", 0.4614, 0.9812, 0.4491], ["Ge", 0.7523, 0.2741, 0.4504], ["Ge", 0.5073, 0.5091, 0.4555], ["Ge", 0.7247, 0.7306, 0.4657], ["Ge", 0.1045, 0.3825, 0.392], ["Ge", 0.3729, 0.1211, 0.3969], ["Ge", 0.1137, 0.8776, 0.4004], ["Ge", 0.3623, 0.6188, 0.4082], ["Ge", 0.6171, 0.3809, 0.4036], ["Ge", 0.858, 0.1299, 0.4025], ["Ge", 0.6229, 0.8675, 0.4074], ["Ge", 0.8512, 0.6357, 0.4037], ["Ge", 0.9877, 0.2421, 0.3547], ["Ge", 0.2461, 0.9942, 0.3557], ["Ge", 0.9919, 0.7444, 0.3578], ["Ge", 0.2492, 0.5024, 0.3564], ["Ge", 0.5016, 0.2505, 0.357], ["Ge", 0.7404, 0.994, 0.3588], ["Ge", 0.4946, 0.7463, 0.3612], ["Ge", 0.7462, 0.5001, 0.3575], ["Ge", 0.125, 0.125, 0.3115], ["Ge", 0.375, 0.375, 0.3115], ["Ge", 0.125, 0.625, 0.3115], ["Ge", 0.375, 0.875, 0.3115], ["Ge", 0.625, 0.125, 0.3115], ["Ge", 0.875, 0.375, 0.3115], ["Ge", 0.625, 0.625, 0.3115], ["Ge", 0.875, 0.875, 0.3115], ["Ge", 0.0, 0.0, 0.267], ["Ge", 0.25, 0.25, 0.267], ["Ge", 0.0, 0.5, 0.267], ["Ge", 0.25, 0.75, 0.267], ["Ge", 0.5, 0.0, 0.267], ["Ge", 0.75, 0.25, 0.267], ["Ge", 0.5, 0.5, 0.267], ["Ge", 0.75, 0.75, 0.267], ["Ge", 0.125, 0.375, 0.2225], ["Ge", 0.375, 0.125, 0.2225], ["Ge", 0.125, 0.875, 0.2225], ["Ge", 0.375, 0.625, 0.2225], ["Ge", 0.625, 0.375, 0.2225], ["Ge", 0.875, 0.125, 0.2225], ["Ge", 0.625, 0.875, 0.2225], ["Ge", 0.875, 0.625, 0.2225], ["Ge", 0.0, 0.25, 0.178], ["Ge", 0.25, 0.0, 0.178], ["Ge", 0.0, 0.75, 0.178], ["Ge", 0.25, 0.5, 0.178], ["Ge", 0.5, 0.25, 0.178], ["Ge", 0.75, 0.0, 0.178], ["Ge", 0.5, 0.75, 0.178], ["Ge", 0.75, 0.5, 0.178], ["Ge", 0.125, 0.125, 0.1335], ["Ge", 0.375, 0.375, 0.1335], ["Ge", 0.125, 0.625, 0.1335], ["Ge", 0.375, 0.875, 0.1335], ["Ge", 0.625, 0.125, 0.1335], ["Ge", 0.875, 0.375, 0.1335], ["Ge", 0.625, 0.625, 0.1335], ["Ge", 0.875, 0.875, 0.1335], ["Ge", 0.0059, 0.0014, 0.086], ["Ge", 0.2501, 0.2457, 0.0861], ["Ge", 0.0163, 0.4884, 0.0909], ["Ge", 0.2554, 0.7509, 0.0865], ["Ge", 0.5054, 0.9964, 0.0871], ["Ge", 0.758, 0.2409, 0.0898], ["Ge", 0.5022, 0.4989, 0.0895], ["Ge", 0.7543, 0.747, 0.0903], ["Ge", 0.139, 0.3786, 0.038], ["Ge", 0.3799, 0.122, 0.0415], ["Ge", 0.1369, 0.8796, 0.0398], ["Ge", 0.3915, 0.6295, 0.0424], ["Ge", 0.6287, 0.3674, 0.0498], ["Ge", 0.8969, 0.1428, 0.0404], ["Ge", 0.6411, 0.8729, 0.0427], ["Ge", 0.8923, 0.6216, 0.0541], ["Ge", 0.9775, 0.312, 0.9872], ["Ge", 0.2925, 0.9772, 0.9922], ["Ge", 0.0165, 0.7291, 0.0066], ["Ge", 0.2937, 0.4924, 0.9961], ["Ge", 0.5127, 0.2495, 0.0013], ["Ge", 0.75, 0.0237, 0.0037], ["Ge", 0.5079, 0.7659, 0.996], ["Ge", 0.7672, 0.4928, 0.016], ["O", 0.1071, 0.6272, 0.9817], ["Dy", 0.9076, 0.0475, 0.903], ["O", 0.1606, 0.496, 0.872], ["Al", 0.9134, 0.9857, 0.7996], ["Dy", 0.2318, 0.8645, 0.7406], ["O", 0.6416, 0.9478, 0.6732], ["O", 0.8669, 0.3733, 0.4684], ["Al", 0.3823, 0.0019, 0.8991], ["Al", 0.3122, 0.8301, 0.6135], ["O", 0.989, 0.0849, 0.5789], ["O", 0.1878, 0.2927, 0.734], ["Al", 0.6165, 0.2799, 0.7584], ["Al", 0.9163, 0.7334, 0.9196], ["O", 0.669, 0.267, 0.8131], ["Al", 0.5757, 0.6901, 0.6415], ["O", 0.3629, 0.2298, 0.5477], ["O", 0.0432, 0.5266, 0.4841], ["O", 0.8403, 0.5747, 0.7432], ["O", 0.4581, 0.7839, 0.6283], ["O", 0.7974, 0.996, 0.6053], ["O", 0.0546, 0.6601, 0.6528], ["O", 0.3185, 0.4853, 0.7308], ["Al", 0.6423, 0.2102, 0.5458], ["Al", 0.7851, 0.8858, 0.661], ["O", 0.7164, 0.3566, 0.727], ["O", 0.1274, 0.3088, 0.5499], ["O", 0.6612, 0.8101, 0.8558], ["Al", 0.8579, 0.1485, 0.6024], ["Dy", 0.8815, 0.6454, 0.6162], ["Al", 0.9393, 0.9406, 0.5919], ["O", 0.1577, 0.665, 0.7325], ["Dy", 0.7146, 0.386, 0.8678], ["O", 0.5249, 0.2429, 0.943], ["O", 0.5902, 0.7165, 0.7844], ["O", 0.5448, 0.9117, 0.7564], ["Al", 0.4775, 0.3915, 0.9296], ["O", 0.9951, 0.6555, 0.5598], ["O", 0.0628, 0.4083, 0.9471], ["O", 0.3934, 0.6312, 0.8369], ["Dy", 0.1178, 0.4664, 0.7437], ["O", 0.1833, 0.754, 0.4985], ["O", 0.0255, 0.8749, 0.8038], ["O", 0.3346, 0.0858, 0.8559], ["O", 0.4126, 0.4101, 0.8824], ["O", 0.8443, 0.3955, 0.9811], ["Al", 0.6443, 0.8789, 0.8004], ["O", 0.9065, 0.257, 0.6377], ["O", 0.1762, 0.2895, 0.6438], ["Al", 0.4144, 0.4745, 0.6335], ["O", 0.8352, 0.0274, 0.6892], ["Al", 0.2966, 0.6221, 0.7087], ["O", 0.8953, 0.648, 0.8292], ["O", 0.3643, 0.8614, 0.4524], ["O", 0.1078, 0.4864, 0.5998], ["Al", 0.9729, 0.0272, 0.7112], ["Al", 0.3877, 0.3978, 0.769], ["O", 0.4738, 0.4496, 0.5044], ["Al", 0.3277, 0.7806, 0.8413], ["Dy", 0.7265, 0.3812, 0.6213], ["O", 0.338, 0.4333, 0.5861], ["Al", 0.5174, 0.2135, 0.6239], ["O", 0.631, 0.1338, 0.7398], ["O", 0.8462, 0.0728, 0.8381], ["O", 0.0384, 0.8828, 0.7145], ["Dy", 0.9284, 0.7443, 0.7624], ["Al", 0.8363, 0.4386, 0.7147], ["O", 0.4403, 0.3308, 0.6525], ["O", 0.5185, 0.4638, 0.7837], ["O", 0.1867, 0.7691, 0.8605], ["O", 0.0093, 0.62, 0.9033], ["O", 0.5649, 0.7417, 0.9399], ["O", 0.4138, 0.8548, 0.8795], ["Al", 0.0728, 0.8662, 0.8567], ["Dy", 0.4385, 0.0546, 0.7842], ["O", 0.2176, 0.8488, 0.6585], ["O", 0.7619, 0.0116, 0.9471], ["Al", 0.6588, 0.611, 0.9379], ["O", 0.544, 0.109, 0.5721], ["O", 0.4626, 0.0361, 0.4994], ["Al", 0.1853, 0.1278, 0.855], ["O", 0.3311, 0.8759, 0.7977], ["Dy", 0.3196, 0.2113, 0.6888], ["Al", 0.3839, 0.0658, 0.5459], ["Al", 0.0125, 0.3254, 0.9051], ["O", 0.055, 0.8853, 0.5601], ["O", 0.4178, 0.3933, 0.9823], ["O", 0.9404, 0.8556, 0.8873], ["Al", 0.6996, 0.1306, 0.8375], ["Al", 0.1253, 0.5498, 0.9319], ["Al", 0.9965, 0.5379, 0.8529], ["O", 0.6142, 0.4686, 0.923], ["O", 0.2182, 0.0767, 0.5287], ["O", 0.8267, 0.7746, 0.701], ["Al", 0.1955, 0.3619, 0.5958], ["O", 0.7753, 0.2362, 0.57], ["O", 0.7899, 0.5264, 0.668], ["O", 0.958, 0.2136, 0.9394], ["Al", 0.6847, 0.0906, 0.6917], ["O", 0.6848, 0.6036, 0.9906], ["Al", 0.7498, 0.6429, 0.7039], ["Al", 0.0337, 0.271, 0.669], ["Al", 0.4355, 0.3697, 0.5482], ["Al", 0.5375, 0.5911, 0.8118], ["O", 0.6592, 0.1928, 0.6481], ["Al", 0.7567, 0.6807, 0.8528], ["O", 0.9795, 0.3855, 0.704], ["O", 0.6605, 0.5621, 0.8443], ["O", 0.3942, 0.8623, 0.9809], ["O", 0.0876, 0.0186, 0.8704], ["O", 0.5375, 0.001, 0.9149], ["O", 0.5638, 0.3251, 0.5776], ["Al", 0.1492, 0.3479, 0.8287], ["O", 0.1183, 0.1506, 0.453], ["O", 0.223, 0.7201, 0.5869], ["Dy", 0.987, 0.462, 0.544], ["O", 0.1271, 0.2635, 0.8764], ["O", 0.9107, 0.4079, 0.8744], ["O", 0.2825, 0.0293, 0.9403], ["O", 0.6111, 0.6206, 0.467], ["O", 0.6008, 0.0195, 0.8244], ["Al", 0.1722, 0.6088, 0.6221], ["O", 0.6667, 0.2221, 0.4921], ["O", 0.6299, 0.1249, 0.9917], ["O", 0.9434, 0.854, 0.6365], ["O", 0.922, 0.7928, 0.9694], ["O", 0.0441, 0.4482, 0.8062], ["Al", 0.1353, 0.1549, 0.7529], ["O", 0.7068, 0.1842, 0.8906], ["O", 0.1578, 0.1977, 0.8062], ["O", 0.5501, 0.5434, 0.6276], ["O", 0.2831, 0.4114, 0.8106], ["O", 0.4469, 0.2586, 0.7546], ["Dy", 0.5464, 0.9585, 0.6158], ["Al", 0.3153, 0.5004, 0.857], ["O", 0.2986, 0.5731, 0.6544], ["Al", 0.2266, 0.2309, 0.5191], ["O", 0.7135, 0.7588, 0.6267], ["O", 0.7781, 0.6652, 0.9081], ["O", 0.799, 0.8825, 0.7853], ["O", 0.275, 0.3085, 0.4757], ["O", 0.4359, 0.0987, 0.6483], ["Al", 0.0694, 0.8085, 0.6664], ["Al", 0.5608, 0.8506, 0.8972], ["O", 0.601, 0.6844, 0.698], ["O", 0.9803, 0.0063, 0.4938], ["O", 0.3803, 0.7437, 0.7221], ["O", 0.8315, 0.4895, 0.5825], ["Al", 0.1132, 0.7455, 0.5462], ["O", 0.9883, 0.0771, 0.7634], ["O", 0.0705, 0.1353, 0.6942], ["Al", 0.5255, 0.77, 0.7368], ["Al", 0.0753, 0.0258, 0.5361], ["Al", 0.6301, 0.1173, 0.9338], ["O", 0.2649, 0.0614, 0.7409], ["O", 0.2786, 0.5359, 0.9436], ["O", 0.363, 0.948, 0.5821]]}, "definitions": "The barrier for holes is the channel's valence edge less the insulator's, and that for electrons is the insulator's conduction edge less the channel's. By our own rule, the glass's valence edge passes over one filled level for every 20 anions, which in oxides usually puts it 0.2 to 0.7 eV under the highest, and with nitrogen can put it further. Its conduction edge passes over up to as many empty levels that are spread over fewer than ten atoms.", "run_times": ["r²SCAN and HSE06 on the channel's crystal in our DFT code (8 atoms): 44 s on 16 vCPUs (Intel Xeon).", "melt, quench and vibrations of the glass with PET-MAD, 6 runs (115 atoms): 1,027 to 2,901 s each on 4 vCPUs (AMD EPYC, Intel Xeon).", "r²SCAN relaxation of the glass in our DFT code, 6 runs (115 atoms): 144 to 357 s each on 16 vCPUs (AMD EPYC, Intel Xeon).", "levels of the glass in our DFT code, once with HSE06 and twice with dielectric-dependent PBE0, 6 runs (115 atoms): 161 to 325 s each on 16 vCPUs (AMD EPYC, Intel Xeon).", "melt and quench of the insulator on the channel with PET-MAD, 10 runs (244 atoms): 864 to 1,401 s each on 16 vCPUs (AMD EPYC).", "r²SCAN relaxation of the stack in our DFT code, 10 runs (244 atoms): 256 to 697 s each on 16 vCPUs (AMD EPYC, Intel Xeon)."]}